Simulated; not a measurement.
{"formula": "SrLaCuSi3", "space_group": "Fmmm", "property": "Bader charges", "method": {"name": "r²SCAN, with Bader's analysis of the density", "program": "our DFT code", "known_error": "In our tests on over 100 crystals, our DFT code's and VASP's mean charges of an element differed by 0.01 e in the median, and by about 0.3 e at most, in perchlorates, where our DFT code's match a calculation with all the electrons."}, "notes": ["A Bader charge is not an oxidation state: in a salt it's usually smaller, and in an alloy it also counts how the atoms share the space.", "Our own script averages the atoms' charges, and gives any maximum of the density on a bond between two like atoms of a non-metal or metalloid to those atoms.", "Electrons between the atoms, as in an electride, count as an atom's unless the density has a maximum there."], "structure": {"cell": {"a": 8.2, "b": 9.099, "c": 14.149}, "sites": [["Sr", "8h", 0, 0.2458, 0], ["La", "8f", 0.25, 0.25, 0.25], ["Cu", "8i", 0, 0, 0.334], ["Si", "8i", 0, 0, 0.1705], ["Si", "16n", 0.2459, 0, 0.4143]], "relaxed_in": "r²SCAN", "starting_structure": "a calculated one from the Open Quantum Materials Database"}, "values": {"mean_charges_e": {"Sr": 1.35, "La": 1.48, "Cu": -0.58, "Si": -0.75}, "mean_basin_volumes_Å3": {"Sr": 18.7, "La": 23.4, "Cu": 18.6, "Si": 23.8}}, "ground_state": {"method": "r²SCAN", "program": "our DFT code", "energy_above_hull_meV_per_atom": 27, "magnetic_order": "none"}, "notes_on_the_results": {"notes": ["The remaining notes are on the crystal's structure and ground state.", "Another structure of this formula, one from OQMD in space group Fmmm too but with its atoms arranged differently, lies 16 meV per atom below the crystal."]}, "run_times": {"this_property": ["Our DFT code, r²SCAN single point with Bader charges (12 atoms, 360 k-points): 19 s on 16 vCPUs (Intel Xeon)."]}}